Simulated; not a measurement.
{"formula": "SrIr4SnP2", "space_group": "P4/mmm", "property": "Mössbauer parameters", "of": {"nucleus": "193Ir"}, "method": {"name": "r²SCAN", "program": "dft", "known_error": "These runs use's own PAW data, which differ from the ground state's."}, "notes": ["Spin–orbit coupling is left out, which can move the gradients at and beside Ir and Sn. In our tests it moved some heavy elements' by next to nothing, and Bi's in Bi₂Se₃ by over half."], "structure": {"cell": {"a": 4.065, "c": 8.952}, "sites": [["Sr", "1a", 0, 0, 0], ["Ir", "4i", 0, 0.5, 0.2992], ["Sn", "1b", 0, 0, 0.5], ["P", "2h", 0.5, 0.5, 0.1837]], "relaxed_in": "r²SCAN", "starting_structure": "a calculated one from the Alexandria database"}, "values": {"sites": {"Ir": {"isomer_shift_mm_per_s": -0.54, "quadrupole_splitting_mm_per_s": 3.51, "Vzz_1e21_V_per_m2": 21.7, "asymmetry": 0.55, "Vzz_axis": "along c"}}}, "ground_state": {"method": "r²SCAN", "program": "dft", "energy_above_hull_meV_per_atom": 60, "magnetic_order": "none"}, "notes_on_the_results": {"notes": ["The parameters are for atoms at rest. Velocities are for the γ ray of 73 keV. The splitting has the sign of eQVzz, for the ground level's tabulated quadrupole moment Q of +751 mb (Stone, IAEA, INDC(NDS)-0833, 2021).", "By Löwdin's projections in the DFT code, Ir's d orbitals hold 8.14 electrons, and dxy + dx²−y² − (dxz + dyz)/2 − dz² is −0.19, with z along the axis of Vzz. These counts move charge from anions to cations, so they compare only between sites with like neighbours, and to about 0.03 electron. A positive imbalance makes Vzz more positive, but uneven p orbitals, which aren't counted, often outweigh it.", "The isomer shift is against Ir metal, from the density at the nucleus by a straight line that is fitted to the measured shifts of 7 sites. So few sites make the known error itself unsure, and five of them are complex ions, which we calculated in salts of our own choice."]}, "run_times": {"this_property": ["r²SCAN single point with electric field gradients (8 atoms, 2,700 k-points): 1.8 min on 4 vCPUs (Intel Xeon).", "r²SCAN single point with electric field gradients on a coarser k-mesh as a check (8 atoms, 1,210 k-points): 14 s on 4 vCPUs (Intel Xeon).", "r²SCAN single point (8 atoms, 576 k-points): 17 s on 4 vCPUs (AMD EPYC).", "Together these used 9.1 vCPU-minutes."]}}